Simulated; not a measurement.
{"formula": "Sr2Si", "space_group": "Fm-3m", "property": "Bader charges", "method": {"name": "r²SCAN, with Bader's analysis of the density", "program": "our DFT code", "known_error": "In our tests on over 100 crystals, our DFT code's and VASP's mean charges of an element differed by 0.01 e in the median, and by about 0.3 e at most, in perchlorates, where our DFT code's match a calculation with all the electrons."}, "notes": ["A Bader charge is not an oxidation state: in a salt it's usually smaller, and in an alloy it also counts how the atoms share the space.", "Our own script averages the atoms' charges, and gives any maximum of the density on a bond between two like atoms of a non-metal or metalloid to those atoms."], "values": {"mean_charges_e": {"Sr": 1.3, "Si": -2.6}, "mean_basin_volumes_Å3": {"Sr": 24.5, "Si": 61.9}}, "structure": {"cell": {"a": 7.629}, "sites": [["Sr", "8c", 0.25, 0.25, 0.25], ["Si", "4a", 0, 0, 0]], "relaxed_in": "r²SCAN", "starting_structure": "a calculated one from the Alexandria database"}, "ground_state": {"method": "r²SCAN", "program": "our DFT code", "energy_above_hull_meV_per_atom": 6, "magnetic_order": "none"}, "notes_on_the_results": {"notes": ["The remaining notes are on the crystal's structure and ground state.", "The crystal lies 6 meV per atom above another structure of this formula, a measured one (COD 1520913) in space group Pnma.", "At its size, the gap in r²SCAN is typically 20 to 40% too narrow, by our tests, and can be under half the real one."]}, "run_times": {"this_property": ["Our DFT code, r²SCAN single point with Bader charges (3 atoms, 7×7×7 k-mesh): 3 s on 4 vCPUs (AMD EPYC)."]}}